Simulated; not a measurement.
{"formula": "Ba6Ni5O15", "space_group": "R32", "property": "magnetic ground state among collinear orders", "method": {"name": "r²SCAN+U (U = 2.4 eV on Ni)", "program": "dft", "known_error": "On oxides and halides with a U in our tests, it told rightly whether a magnet has a net moment or is an antiferromagnet in 158 of 184, missed measured ordered moments by 0.3 μB on average, and gave an order to 10 of 11 that really have none. Its competing phases and elements may have used one too. Put on one zero, their energies agreed within 0.13 meV per atom in nine of ten, but about one magnetic run in fifty ended in another state."}, "notes": ["The moments are spins alone, and a site's is that within a sphere whose radius is about 0.4 of its atom's shortest bond.", "A label such as Ni1 counts that element's sites, in the structure's order.", "In our tests on oxides of divalent Mn or Ni, the gap in r²SCAN with a U was mostly too narrow, by up to 1.8 eV."], "caution": "Some of these results are doubtful; see the notes after them.", "structure": {"cell": {"a": 9.937, "c": 12.726}, "sites": [["Ba", "9d", 0.6487, 0, 0], ["Ba", "9e", 0.3355, 0, 0.5], ["Ni", "3a", 0, 0, 0], ["Ni", "6c", 0, 0, 0.2099], ["Ni", "6c", 0, 0, 0.4049], ["O", "9e", 0.8564, 0, 0.5], ["O", "18f", 0.0076, 0.1499, 0.6865], ["O", "18f", 0.0141, 0.8596, 0.1239]], "relaxed_in": "r²SCAN+U (U = 2.4 eV on Ni)", "starting_structure": "a calculated one from the Materials Project"}, "values": {"magnetic_order": "ferromagnetic", "kind_of_order_is_decided_in_this_method": false, "net_moment_μB_per_formula_unit": 2.0, "magnetisation_T": 0.064, "site_moments_μB": {"Ni1": 1.69, "Ni2": -0.03, "O3": 0.05}, "list_of_orders": [{"order": "spins opposed in all of the Ni1–Ni1 pairs at 7.13 Å", "energy_meV_per_magnetic_atom": -0.3}, {"order": "spins opposed in 2/3 of the Ni1–Ni1 pairs at 7.13 Å", "energy_meV_per_magnetic_atom": -0.2}, {"order": "spins opposed in 1/3 of the Ni1–Ni1 pairs at 7.13 Å", "energy_meV_per_magnetic_atom": -0.1}, {"order": "parallel spins", "energy_meV_per_magnetic_atom": 0}]}, "ground_state": {"method": "r²SCAN+U", "program": "dft", "energy_above_hull_meV_per_atom": 0}, "notes_on_the_results": {"notes": ["By their coarse meshes of k-points, the list's energies can be several meV off.", "The magnetic order is undecided, since the lowest states are too close to rank with confidence. One of them has opposed spins and no net moment, and the values are for another. The spins lie 7.1 Å or more apart and hardly couple, so they would be paramagnetic at all but the lowest temperatures.", "No state is clearly lower than this one, of those found from five collinear starts. The list's distances and energies, per magnetic atom, are from rougher runs with fewer k-points, on the structure relaxed from parallel spins. With the full k-points, and relaxed only where that promised a gain, the best other state lies 0.2 meV per magnetic atom lower. That is so slight that parallel spins are shown by convention. The list leaves out the state without moments, which lies at +2323. The atoms that count as magnetic here are 1/5 of the Ni.", "The electrons with a U may settle in several states, and this is the lowest that a search found in this cell."]}}